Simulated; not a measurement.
{"material": "amorphous SiO₂/largely crystalline HfO₂ with an oxide layer of Nd", "family": "dipole layers between amorphous silica and largely crystalline hafnia", "design": {"dopant": "Nd", "codopant": null, "share": 50}, "added_cations_1e14_per_cm2": {"Nd": 7.26}, "method": "Learned potentials made this structure. NEP89 quenched the two films, and PET-MAD relaxed them, and then, with every mass set to 25 u, melted the middle of the stack at 5000 K, held it at 3200 K for 4.5 ps, cooled it to 1400 K in 9 ps and then to 100 K, and relaxed it. r²SCAN in our DFT code at 500 eV (PAW, Γ point, dipole correction) then relaxed it for up to 12 steps, towards 0.12 eV/Å. Atoms tagged 0 stayed where the potentials put them, and those tagged 2 moved as one body. The undoped stacks' and crystalline oxides' values were calculated beforehand in our DFT code, with the same PAW files. A threshold shift is the vacuum step of a blank, which is the same stack with a layer of HfO₂, less this stack's. The learned potential is poor for open 4f shells, so it melted La in place of Nd, and only the DFT relaxation tells the two apart. There Nd is trivalent, with its 4f electrons held in the core, so their levels are left out of the gap.", "check_against_measurements": "This method missed its check: for six elements, differences between mean shifts were 0.32 V off, where 0.25 was allowed and predicting no change gives 0.44. That supports a large change's direction, and not its size. The other quantities are unchecked. No measured shift was compared for Nd.", "limits": "There is no silicon channel, gate metal or fixed charge, and the layer was put at the interface by hand. The potentials have no explicit long-range electrostatics. PET-MAD's energies favour large dipoles more than r²SCAN's do, so it probably exaggerates differences between layers. The slab's free faces can set its gap. The melt's height is fixed by an assumed volume for each oxide, which the added thickness mostly repeats.", "note": "This is one small glass. Its step scatters from glass to glass by 0.6 to 1.2 V, depending on the layer, so only the mean of many is a prediction. A state's shares are as our DFT code divides it among the atoms, and another division would give other shares.", "caution": "Some of these results are doubtful; see the notes after them.", "zero_of_the_shifts": "The blank only adds HfO₂ to HfO₂, which should shift nothing, yet its vacuum step lies 0.26 ± 0.05 V from that of the stack with no layer, for an unknown cause. So the zero of these shifts is unsure by about that much, and those from the blank were mostly more negative than the measured ones.", "threshold_shift_of_all_cells_V": {"mean": -0.508, "standard_error": 0.069, "cells": 127, "mean_from_the_stack_with_no_layer": -0.242}, "r2SCAN": {"vacuum_step_hafnia_less_silica_eV": -0.64, "slab_gap_eV": 4.348, "highest_filled_state_shares": {"O": 0.95, "Si": 0.0, "Hf": 0.05, "Nd": 0.0}, "lowest_empty_state_shares": {"O": 0.6, "Si": 0.13, "Hf": 0.04, "Nd": 0.22}, "threshold_shift_V": -1.359, "largest_force_left_eV_per_angstrom": 0.106, "dopants": {"Nd": {"effective_coordination_number": 5.41, "oxygen_bond_angstrom": 2.409, "share_of_its_oxygens_on_Si": 0.41, "share_of_its_oxygens_on_Hf": 0.69}}, "Si_O_Si_bridges": 42, "oxygens_on_one_Si": 12, "O_O_bonds": 0}, "HSE06_on_that_structure": {"vacuum_step_hafnia_less_silica_eV": -0.729, "slab_gap_eV": 5.387}, "structure_from_the_learned_potentials": {"cell_angstrom": [10.5, 10.5, 29.0], "elements": "O O O O Si O O Si O O O Si O O Si O O Si O O O O O O O O O O Si O Si O Si O O Si O Si O O O O Si O Si O O Si O O Si Si Si O O Si O O O O O Si Si O Si Si O Si Si Si O O O O O O O O O O O Hf Hf O Hf Hf O O O O O O O O O O O O O Hf O Hf O Hf O O O Hf O O O O Hf O O O O O Hf O Hf O Hf Hf Hf Hf Hf Hf Hf Hf O O O Hf Hf O O Hf O O O Hf O Hf Nd O O Nd O Nd Nd O O O Nd O Nd O Nd O O Nd O O", "tags": "10111101010011110011001101001001100010001001010101010111000000010100100111211111222121211122212122222212121112221111221211211111212212222222111211111111111111111111", "positions_angstrom": [[1.138, 1.835, 9.739], [8.316, 8.392, 5.222], [5.797, 4.064, 10.928], [2.083, 1.476, 12.197], [2.101, 2.425, 10.923], [1.454, 7.25, 13.401], [6.318, 6.711, 5.043], [5.152, 2.469, 11.022], [1.421, 1.264, 5.297], [9.51, 3.278, 12.66], [6.534, 1.057, 5.722], [5.37, 5.598, 5.735], [4.991, 9.565, 10.268], [3.958, 5.175, 9.483], [2.154, 8.244, 9.593], [1.326, 3.809, 11.33], [9.181, 1.003, 5.363], [1.27, 0.757, 8.594], [7.37, 9.445, 9.495], [10.103, 5.711, 11.848], [0.269, 9.429, 5.498], [5.67, 9.144, 5.53], [2.262, 0.722, 14.661], [0.993, 7.167, 9.881], [2.613, 5.385, 7.338], [5.434, 6.899, 10.555], [7.86, 4.992, 7.899], [8.038, 2.604, 7.08], [4.815, 5.39, 10.836], [3.978, 0.631, 5.498], [2.709, 4.539, 5.954], [9.087, 6.413, 9.599], [4.687, 8.252, 11.127], [3.137, 3.019, 6.251], [5.168, 0.045, 7.795], [8.206, 8.943, 8.122], [3.0, 8.302, 11.023], [0.126, 0.5, 5.88], [1.202, 4.577, 5.361], [2.591, 0.856, 7.667], [3.621, 2.634, 10.401], [9.595, 8.329, 7.543], [6.825, 8.054, 5.804], [4.104, 5.534, 12.281], [2.78, 1.459, 6.166], [5.977, 1.413, 10.018], [8.992, 4.563, 5.56], [10.121, 6.972, 10.735], [10.44, 6.802, 5.569], [4.382, 0.009, 16.257], [10.389, 5.257, 6.042], [2.97, 10.095, 15.588], [3.793, 6.082, 8.178], [0.727, 3.64, 14.701], [9.529, 3.91, 9.981], [9.701, 3.222, 14.351], [3.939, 5.173, 5.066], [8.042, 10.459, 7.556], [7.034, 8.044, 7.433], [0.086, 0.824, 7.493], [4.993, 6.322, 7.135], [9.786, 8.22, 5.928], [7.77, 4.099, 6.549], [1.503, 9.733, 9.305], [9.235, 4.966, 8.769], [5.965, 10.412, 9.297], [6.305, 4.276, 5.891], [5.329, 0.082, 6.172], [10.237, 4.116, 11.468], [7.97, 1.132, 6.444], [10.423, 5.112, 7.677], [3.212, 7.594, 8.551], [5.475, 3.929, 15.089], [9.7, 3.45, 20.346], [5.732, 7.009, 23.903], [9.746, 7.029, 20.324], [6.968, 3.422, 19.348], [7.853, 9.078, 16.17], [5.06, 2.167, 12.585], [9.957, 8.772, 18.06], [8.494, 1.757, 22.141], [1.774, 8.754, 23.529], [4.361, 0.006, 22.43], [4.204, 5.214, 18.563], [9.608, 3.507, 22.43], [5.951, 5.253, 19.602], [5.773, 5.252, 21.947], [2.228, 1.4, 18.972], [5.28, 6.7, 14.968], [3.153, 6.722, 16.814], [8.174, 7.003, 23.955], [2.922, 0.005, 23.954], [3.245, 5.256, 22.142], [8.615, 4.342, 14.917], [0.481, 7.007, 23.901], [4.574, 3.438, 20.332], [5.732, 3.505, 23.905], [0.524, 8.753, 21.944], [2.922, 3.505, 23.957], [1.774, 5.255, 23.529], [8.173, 0.004, 23.953], [7.026, 8.754, 23.53], [1.428, 6.604, 19.059], [1.774, 1.753, 23.529], [10.194, 0.008, 20.262], [0.522, 5.256, 21.943], [1.497, 3.815, 19.264], [3.576, 10.443, 18.307], [4.573, 7.017, 20.332], [3.245, 1.756, 22.141], [8.496, 8.754, 22.14], [8.494, 5.256, 22.139], [0.428, 8.652, 19.748], [9.886, 8.226, 11.688], [3.199, 8.838, 14.578], [4.792, 8.709, 18.28], [8.173, 3.507, 23.957], [5.772, 1.747, 21.947], [3.382, 6.889, 13.74], [0.522, 1.746, 21.945], [9.842, 7.52, 13.787], [2.372, 9.004, 19.328], [7.025, 1.753, 23.531], [6.027, 8.812, 19.879], [4.626, 5.25, 16.386], [3.296, 7.235, 18.733], [3.318, 3.194, 18.71], [0.089, 5.218, 19.766], [4.359, 3.506, 22.433], [6.024, 1.662, 19.884], [2.922, 7.005, 23.955], [5.773, 8.753, 21.947], [4.771, 1.702, 18.318], [9.611, 0.006, 22.428], [7.025, 5.255, 23.531], [3.245, 8.755, 22.14], [0.482, 3.507, 23.899], [4.36, 7.007, 22.43], [5.732, 0.006, 23.903], [0.481, 0.005, 23.901], [10.24, 9.409, 14.169], [0.328, 1.859, 19.661], [7.005, 7.062, 19.478], [9.611, 7.006, 22.428], [6.76, 5.123, 13.673], [2.024, 9.922, 16.9], [9.65, 5.092, 17.96], [9.97, 10.409, 16.33], [3.236, 3.654, 16.759], [1.533, 9.794, 12.799], [8.184, 3.377, 17.226], [7.07, 10.491, 19.54], [9.234, 1.875, 15.116], [4.58, 10.487, 20.289], [1.172, 5.369, 16.292], [7.833, 7.213, 13.805], [8.399, 7.201, 17.413], [6.494, 5.32, 17.462], [6.185, 8.861, 14.751], [9.789, 1.798, 17.986], [4.904, 8.264, 12.706], [3.325, 2.847, 14.2], [3.049, 5.22, 14.734], [10.11, 6.887, 15.655]]}, "structure_after_r2SCAN": {"cell_angstrom": [10.5, 10.5, 29.0], "elements": "O O O O Si O O Si O O O Si O O Si O O Si O O O O O O O O O O Si O Si O Si O O Si O Si O O O O Si O Si O O Si O O Si Si Si O O Si O O O O O Si Si O Si Si O Si Si Si O O O O O O O O O O O Hf Hf O Hf Hf O O O O O O O O O O O O O Hf O Hf O Hf O O O Hf O O O O Hf O O O O O Hf O Hf O Hf Hf Hf Hf Hf Hf Hf Hf O O O Hf Hf O O Hf O O O Hf O Hf Nd O O Nd O Nd Nd O O O Nd O Nd O Nd O O Nd O O", "tags": "10111101010011110011001101001001100010001001010101010111000000010100100111211111222121211122212122222212121112221111221211211111212212222222111211111111111111111111", "positions_angstrom": [[1.159, 1.851, 9.713], [8.316, 8.392, 5.222], [5.943, 4.061, 10.682], [2.205, 1.328, 12.095], [2.183, 2.357, 10.886], [1.571, 6.964, 13.104], [6.318, 6.711, 5.043], [5.247, 2.499, 10.863], [1.421, 1.264, 5.297], [9.569, 3.135, 12.565], [6.534, 1.057, 5.722], [5.37, 5.598, 5.735], [5.032, 9.607, 10.281], [3.962, 5.166, 9.465], [2.181, 8.237, 9.562], [1.409, 3.733, 11.334], [9.181, 1.003, 5.363], [1.27, 0.757, 8.594], [7.398, 9.433, 9.496], [10.157, 5.624, 11.792], [0.269, 9.429, 5.498], [5.67, 9.144, 5.53], [2.677, 0.43, 14.454], [1.052, 7.119, 9.832], [2.613, 5.385, 7.338], [5.48, 6.926, 10.41], [7.86, 4.992, 7.899], [8.038, 2.604, 7.08], [4.962, 5.386, 10.705], [3.978, 0.631, 5.498], [2.709, 4.539, 5.954], [9.106, 6.402, 9.597], [4.758, 8.25, 11.085], [3.137, 3.019, 6.251], [5.168, 0.045, 7.795], [8.206, 8.943, 8.122], [3.063, 8.295, 10.975], [0.126, 0.5, 5.88], [1.202, 4.577, 5.361], [2.591, 0.856, 7.667], [3.684, 2.606, 10.31], [9.595, 8.329, 7.543], [6.825, 8.054, 5.804], [4.353, 5.42, 12.185], [2.78, 1.459, 6.166], [6.075, 1.431, 9.901], [8.992, 4.563, 5.56], [10.191, 6.919, 10.702], [10.44, 6.802, 5.569], [4.651, -0.608, 16.067], [10.389, 5.257, 6.042], [3.174, 9.747, 15.43], [3.793, 6.082, 8.178], [0.78, 3.318, 14.638], [9.576, 3.879, 9.94], [9.762, 2.925, 14.253], [3.939, 5.173, 5.066], [8.042, 10.459, 7.556], [7.034, 8.044, 7.433], [0.086, 0.824, 7.493], [4.993, 6.322, 7.135], [9.786, 8.22, 5.928], [7.77, 4.099, 6.549], [1.507, 9.722, 9.297], [9.235, 4.966, 8.769], [6.003, 10.408, 9.272], [6.305, 4.276, 5.891], [5.329, 0.082, 6.172], [10.311, 4.025, 11.42], [7.97, 1.132, 6.444], [10.423, 5.112, 7.677], [3.232, 7.608, 8.505], [5.571, 3.538, 14.888], [9.933, 2.938, 20.126], [5.976, 6.484, 23.671], [9.976, 6.511, 20.107], [7.167, 2.931, 19.086], [8.041, 8.665, 16.039], [5.225, 2.259, 12.43], [10.162, 8.236, 17.828], [8.738, 1.232, 21.909], [2.018, 8.229, 23.297], [4.604, -0.52, 22.198], [4.426, 4.72, 18.344], [9.852, 2.982, 22.198], [6.189, 4.793, 19.356], [6.016, 4.727, 21.715], [2.469, 0.923, 18.852], [5.422, 6.29, 14.797], [3.343, 6.303, 16.63], [8.417, 6.478, 23.723], [3.166, -0.52, 23.722], [3.489, 4.731, 21.91], [8.633, 3.994, 14.835], [0.725, 6.482, 23.669], [4.776, 2.912, 20.097], [5.976, 2.98, 23.673], [0.768, 8.228, 21.712], [3.166, 2.98, 23.725], [2.017, 4.73, 23.297], [8.417, -0.521, 23.721], [7.27, 8.229, 23.298], [1.641, 6.066, 18.815], [2.018, 1.228, 23.297], [10.407, -0.51, 20.029], [0.766, 4.731, 21.711], [1.674, 3.33, 18.93], [3.781, 9.948, 18.142], [4.836, 6.488, 20.106], [3.489, 1.231, 21.909], [8.74, 8.229, 21.908], [8.737, 4.731, 21.907], [0.618, 8.136, 19.512], [9.982, 8.165, 11.66], [3.166, 8.462, 14.449], [4.994, 8.201, 18.093], [8.417, 2.982, 23.725], [6.016, 1.222, 21.715], [3.43, 6.57, 13.635], [0.766, 1.221, 21.713], [10.034, 7.196, 13.693], [2.56, 8.494, 19.091], [7.269, 1.228, 23.299], [6.273, 8.314, 19.644], [4.818, 4.828, 16.2], [3.505, 6.736, 18.554], [3.52, 2.702, 18.475], [0.291, 4.706, 19.553], [4.603, 2.981, 22.201], [6.219, 1.182, 19.643], [3.166, 6.48, 23.723], [6.017, 8.228, 21.715], [4.96, 1.204, 18.067], [9.854, -0.519, 22.196], [7.269, 4.73, 23.299], [3.489, 8.23, 21.908], [0.726, 2.982, 23.667], [4.604, 6.482, 22.198], [5.976, -0.519, 23.671], [0.725, -0.52, 23.669], [10.501, 9.07, 14.172], [0.548, 1.348, 19.442], [7.262, 6.586, 19.207], [9.854, 6.481, 22.196], [6.857, 4.759, 13.507], [2.193, 9.697, 16.719], [9.835, 4.62, 17.739], [10.001, 9.975, 16.247], [3.399, 3.227, 16.529], [1.686, 9.57, 12.759], [8.413, 2.94, 17.035], [7.271, 10.012, 19.306], [9.312, 1.544, 14.98], [4.798, 9.985, 20.067], [1.386, 4.905, 16.255], [8.01, 6.81, 13.724], [8.62, 6.684, 17.107], [6.708, 4.883, 17.226], [6.284, 8.399, 14.698], [9.968, 1.309, 17.797], [5.023, 8.193, 12.648], [3.463, 2.585, 14.035], [3.093, 4.878, 14.543], [10.364, 6.414, 15.473]]}, "notes_on_the_results": {"known_limit": "Where our DFT code holds a lanthanide's 4f shell in the core, it uses pslibrary's PAW files with an added f projector. That projector was set by agreement with VASP, so a repeat in VASP isn't wholly independent. "}, "run_times": ["melt and quench of 2 cells with the learned potential PET-MAD, 64 runs (164 atoms): 2,869 to 5,592 s each on 4 vCPUs (AMD EPYC, Intel Xeon).", "r²SCAN relaxation in our DFT code, 127 runs (164 atoms): 146 to 1,504 s each on 16 vCPUs (AMD EPYC, Intel Xeon).", "HSE06 single point in our DFT code, 4 runs (164 atoms): 504 to 680 s each on 16 vCPUs (AMD EPYC, Intel Xeon)."]}